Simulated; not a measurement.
{"formula": "Rb2KAmCl6", "space_group": "R-3m", "property": "magnetic ground state among collinear orders", "method": {"name": "r²SCAN+rVV10", "program": "dft", "known_error": "On compounds of Ce, Yb and the actinides in our tests, it told rightly whether a magnet has a net moment or is an antiferromagnet in 29 of 41, and gave moments to 30 of 43 that have no magnetic order."}, "notes": ["The moments are spins alone, and a site's is that within a sphere whose radius is about 0.4 of its atom's shortest bond.", "The values with spin–orbit coupling rest on a further run, with no atom moved and the spins started along c. All the others leave it out.", "Nearly all the compounds of Am from which the hull is built are copies of like elements' compounds, so a missing competing phase is likelier than usual.", "A partly filled 5f shell has several states in r²SCAN, and a calculation can end in one that is up to 0.1 eV per atom above the lowest, with another gap and another ranking of the magnetic orders. An order of the 5f electrons can distort a crystal far more here than it really does: in our tests it strained a cubic one by 3.5%. In our tests against measurement, r²SCAN bound trivalent americium too weakly, by about 0.8 eV for each Am atom, and tetravalent by 0.4. So it can make americium divalent where it really isn't.", "The moments on americium are the spins alone, without the orbital moment. In trivalent americium, the usual kind, the orbital moment cancels the spin, so americium may really have no moment.", "r²SCAN puts the filled 5f levels of americium too high and the empty ones too low, so the real gap may be much wider than r²SCAN's, as it was by 1.5 to 2 eV in our tests of three dioxides.", "With spin–orbit coupling a gap in r²SCAN+rVV10 is usually too narrow, so it needn't be nearer the real one than the gap without."], "caution": "Some of these results are doubtful; see the notes after them.", "values": {"magnetic_order": "ferromagnetic", "kind_of_order_is_decided_in_this_method": false, "net_moment_μB_per_formula_unit": 6.0, "magnetisation_T": 0.19, "site_moments_μB": {"Am": 5.71}, "with_spin_orbit": {"sizes_of_spin_moments_μB": {"Am": 5.52}, "net_spin_moment_μB_per_formula_unit": 5.83}, "without_it_on_the_same_k_points": {"sizes_of_spin_moments_μB": {"Am": 5.71}, "net_spin_moment_μB_per_formula_unit": 6.0}, "list_of_orders_from_another_structure_or_filling": [{"order": "spins opposed in 2/3 of the Am–Am pairs at 7.64 Å and 2/3 at 8.38 Å", "energy_meV_per_magnetic_atom": 0.0}, {"order": "parallel spins", "energy_meV_per_magnetic_atom": 0}, {"order": "spins opposed in 2/3 of the Am–Am pairs at 7.64 Å and 1/3 at 8.38 Å", "energy_meV_per_magnetic_atom": 0.0}, {"order": "spins opposed in none of the Am–Am pairs at 7.64 Å and all at 8.38 Å", "energy_meV_per_magnetic_atom": 0.1}]}, "structure": {"cell": {"a": 7.643, "c": 21.355}, "sites": [["Rb", "6c", 0, 0, 0.2181], ["K", "3a", 0, 0, 0], ["Am", "3b", 0, 0, 0.5], ["Cl", "18h", 0.1638, 0.8362, 0.0971]], "relaxed_in": "r²SCAN+rVV10", "starting_structure": "a guess, made by putting other elements into another crystal's structure, with its cell estimated from like compounds, by learned potentials and a fit to DFT's volumes"}, "ground_state": {"method": "r²SCAN+rVV10", "program": "dft", "energy_above_hull_meV_per_atom": 83}, "notes_on_the_results": {"notes": ["By their coarse meshes of k-points, the list's energies can be several meV off.", "The runs in the list of orders had another structure, spin state or filling of the orbitals than the ground state, so their energies don't measure the coupling of its spins.", "The crystal's relaxation began in space group Fm-3m with 10 atoms in the primitive cell, and didn't keep that symmetry.", "The magnetic order is undecided, since the lowest states are too close to rank with confidence. One of them has opposed spins and no net moment, and the values are for another. The spins lie 7.6 Å or more apart and hardly couple, so they would be paramagnetic at all but the lowest temperatures.", "This is the lowest state found from 11 collinear starts. The list's distances and energies, per Am, are from rougher runs with fewer k-points, on one structure close to the final one. With the two compared states relaxed and with the full k-points, the best other state lies within 0.1 meV per Am of it. In the rougher runs, an opposed order at 0.0 meV per Am has a gap in r²SCAN+rVV10 that is 0.05 eV wider than parallel spins'.", "The starting structure's symmetry leaves electrons in a partly filled degenerate level, so strains that split it were tried too, and led to this state.", "Parallel spins gain 409 meV per Am on leaving the crystal's symmetry, under which the electrons share a degenerate level's orbitals equally. That comes from filling some of those orbitals rather than others, together with the distortion, and mostly from the filling if the atoms hardly move.", "Spin–orbit coupling, which the search of orders leaves out, splits an f shell's levels by itself, so the real crystal may gain nothing by distorting."]}}